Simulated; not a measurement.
{"formula": "BaSr2Mg3", "space_group": "P4/mmm", "property": "electric field gradients and quadrupole couplings", "method": {"name": "r²SCAN", "program": "dft", "known_error": "In our tests on 74 crystals, 83 quadrupole couplings of various elements lay typically 10% from the measured ones, and within 25% four times in five, though small ones can be far off."}, "notes": ["The gradients are for atoms at rest. Vzz is the tensor's principal value of largest size. A coupling is the size of eQVzz/h, for the isotope's tabulated quadrupole moment Q (Stone, IAEA, INDC(NDS)-0833, 2021). A site's number counts its element's sites in the structure's order."], "caution": "Some of these results are doubtful; see the notes after them.", "values": {"sites": {"Ba": {"Vzz_1e21_V_per_m2": -3.02, "asymmetry": 0.0, "isotope": "137Ba", "quadrupole_coupling_size_MHz": 17.2, "highest_NQR_line_MHz": 8.61}, "Sr": {"Vzz_1e21_V_per_m2": 0.78, "asymmetry": 0.0, "isotope": "87Sr", "quadrupole_coupling_size_MHz": 5.73, "highest_NQR_line_MHz": 0.955}, "Mg1": {"Vzz_1e21_V_per_m2": -0.04}, "Mg2": {"Vzz_1e21_V_per_m2": 0.0}}}, "structure": {"cell": {"a": 4.257, "c": 12.764}, "sites": [["Ba", "1a", 0, 0, 0], ["Sr", "2g", 0, 0, 0.3389], ["Mg", "1d", 0.5, 0.5, 0.5], ["Mg", "2h", 0.5, 0.5, 0.181]], "relaxed_in": "r²SCAN", "starting_structure": "a calculated one from the Alexandria database"}, "ground_state": {"method": "r²SCAN", "program": "dft", "energy_above_hull_meV_per_atom": 41, "magnetic_order": "none"}, "notes_on_the_results": {"notes": ["At Mg2, Vzz is under 0.005 in size, and is counted as zero.", "At Ba and Sr, a coarser mesh of k-points may change the gradient by up to a quarter, or by 0.04 × 10²¹ V/m² where it is small.", "At Mg1 the asymmetry comes out as 0.00, with Vzz along c, and 25Mg's coupling and highest NQR line as 0.177 and 0.053 MHz. Only Vzz is given as a value, and it shows only that the gradient is near zero, since in a metal so small a one may be mostly the k-mesh's noise."]}, "run_times": {"this_property": ["r²SCAN single point with electric field gradients (6 atoms, 1,800 k-points): 9 s on 16 vCPUs (AMD EPYC).", "r²SCAN single point with electric field gradients (6 atoms, 864 k-points): 14 s on 4 vCPUs (AMD EPYC).", "Together these used 3.3 vCPU-minutes."]}}